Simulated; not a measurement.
{"material": "amorphous Hf₇₅Si₁₃Ge₁₂ oxide", "nominal_atomic_percent": {"Ge": 4.0, "Hf": 25.0, "O": 66.67, "Si": 4.33}, "how_its_cells_were_made": "The learned potential PET-MAD-S 1.6 cooled 6 melts of about 100 atoms (starting temperature 4200 to 4400 K) at 93 to 97 K/ps, with its pressure corrected to DFT's, to 45% of their starting temperature, and then to 300 K in a few ps. VASP, in r²SCAN+rVV10 without spin, then relaxed each glass's atoms and volume at 0 K. Springs kept the hot anions from pairing. So fast a quench leaves more disorder than a real glass has, and the composition may really crystallise or unmix.", "cell": "Number 2 of 6. One cell's values scatter about the glass's.", "atoms_in_the_cell": {"Ge": 4, "Hf": 25, "O": 68, "Si": 5}, "structure": {"method": "A learned potential's quench, last relaxed in r²SCAN+rVV10 by our DFT code.", "cubic_cell_side_angstrom": 10.782, "positions_angstrom": {"Ge": [[5.63, 10.27, 5.56], [2.99, 9.7, 2.07], [7.16, 4.53, 2.47], [3.33, 1.85, 0.78]], "Hf": [[2.5, 3.8, 4.06], [4.81, 3.88, 6.29], [3.57, 5.92, 9.03], [1.28, 5.36, 1.11], [2.89, 1.11, 5.73], [2.78, 9.78, 9.35], [9.94, 2.58, 9.38], [0.69, 7.25, 8.69], [8.63, 7.55, 7.28], [0.27, 0.39, 3.76], [2.86, 2.47, 8.59], [0.27, 10.46, 7.21], [7.95, 9.91, 2.03], [8.01, 4.11, 6.59], [9.24, 6.9, 1.23], [9.52, 9.85, 9.97], [5.21, 1.56, 3.3], [6.5, 1.63, 8.1], [7.06, 1.93, 0.7], [10.22, 6.05, 4.38], [8.36, 0.31, 5.61], [4.05, 6.77, 3.82], [0.55, 4.4, 6.94], [4.29, 4.58, 1.07], [7.16, 4.84, 9.63]], "O": [[1.53, 10.16, 5.33], [2.2, 0.52, 7.64], [0.75, 9.61, 9.27], [6.51, 4.28, 5.34], [6.51, 0.97, 4.77], [10.43, 6.38, 7.04], [9.27, 9.56, 6.68], [7.78, 5.76, 7.88], [1.12, 8.56, 7.03], [1.64, 5.48, 8.31], [3.88, 0.49, 1.95], [9.49, 8.87, 0.97], [2.97, 5.97, 0.22], [2.93, 5.44, 2.61], [4.74, 6.77, 7.69], [0.13, 6.45, 10.65], [9.6, 3.99, 8.09], [7.94, 7.94, 2.79], [9.96, 0.7, 8.72], [4.18, 2.58, 4.82], [7.51, 3.98, 0.78], [8.06, 2.05, 6.8], [8.6, 5.42, 2.85], [6.65, 10.74, 6.99], [8.02, 6.31, 10.65], [2.81, 7.68, 5.07], [6.31, 3.67, 7.91], [5.3, 5.26, 10.15], [6.55, 9.17, 0.66], [1.56, 1.49, 1.06], [9.62, 4.38, 5.48], [1.4, 9.91, 2.73], [6.97, 9.34, 4.71], [6.8, 8.15, 7.15], [6.55, 0.53, 2.12], [3.69, 2.98, 2.39], [2.85, 3.43, 10.62], [2.8, 9.35, 0.39], [4.54, 1.8, 7.27], [3.95, 8.41, 2.69], [9.07, 10.52, 3.72], [0.93, 2.85, 8.51], [10.33, 0.94, 5.73], [4.51, 9.26, 6.57], [3.35, 0.97, 9.93], [0.21, 7.89, 4.64], [7.75, 9.61, 9.17], [1.09, 3.76, 2.44], [1.77, 1.77, 4.17], [7.83, 2.62, 9.59], [2.23, 3.05, 6.37], [6.8, 2.86, 2.83], [3.83, 4.16, 8.1], [4.23, 0.04, 4.56], [10.59, 3.41, 0.35], [5.63, 5.39, 2.35], [8.46, 7.05, 5.2], [3.81, 5.09, 5.06], [9.62, 8.02, 8.97], [10.21, 1.74, 2.53], [8.64, 0.49, 0.52], [5.89, 7.03, 4.45], [6.14, 0.63, 9.92], [5.1, 9.1, 9.08], [0.1, 6.31, 2.43], [1.12, 5.05, 4.98], [2.66, 7.78, 8.98], [5.13, 2.58, 0.54]], "Si": [[6.37, 9.77, 9.98], [5.29, 8.26, 7.6], [7.29, 7.76, 4.29], [1.49, 8.47, 5.42], [0.45, 2.53, 1.6]]}}, "density": {"method": "The volume that VASP's r²SCAN+rVV10 gave after the learned potential's quench.", "known_error": "It was 4% from the measured density (root mean square) in 45 oxide glasses and dense films.", "g_per_cm3": 7.92}, "thermal_conductivity": {"method": "Calculated by the harmonic theory of Allen and Feldman, in r²SCAN+rVV10 without spin, by our plane-wave PAW DFT code. That relaxed the cell's atoms again at its volume, to 0.003 eV/Å, and found its force constants by perturbation theory, at 500 eV and Γ. They were interpolated to 4×4×4 wavevectors, with the long-ranged forces of the Born charges. A mode's diffusivity sums its couplings to the others by the heat flux, and we gave that sum's delta function a Gaussian's standard deviation of 1.2 meV, which is four spacings of the lower half of the modes. The modes have Bose–Einstein statistics, and the structure is frozen at every temperature. Anharmonicity, the long free paths of sound waves, any electrons' heat and a film's interfaces are left out.", "known_error": "It usually reads low, and it failed its check on films. For about 55 bulk oxide glasses at room temperature, it gave a median 0.8 of the measured value, and 0.65 to 1.1 for eight in ten. About a quarter of those were measured as diffusivities, which we multiplied by our own heat capacities. For 19 oxide and nitride films the median was 0.8 too, but that range was 0.5 to 1.6, and it predicted the changes between one laboratory's films no better than assuming none. In–Zn and In–Ga–Zn oxides read 0.45 to 0.75, and no oxide of Hf or Zr could be checked. Other temperatures are nearly unchecked, and the cold values can be much lower still, as Si₃N₄'s was at 100 K.", "at_300_k_w_per_m_k": 0.757, "along_x_y_and_z_at_300_k_w_per_m_k": [0.775, 0.733, 0.764], "by_temperature_w_per_m_k": {"100 K": 0.377, "150 K": 0.517, "200 K": 0.623, "250 K": 0.701, "300 K": 0.757, "400 K": 0.829, "500 K": 0.87, "600 K": 0.894}}, "dielectric_response": {"method": "Perturbation theory in r²SCAN+rVV10 by our DFT code, on a shifted 2×2×2 mesh, with the ions' part from the harmonic modes at Γ. One soft mode can dominate that part in a cell.", "known_error": "These weren't themselves checked against measurements. In 356 oxide cells both constants were a median 2% above those of a method in VASP, whose static constant erred by about 25% against measured oxides. That one was 1.6 to 1.8 times too high for five of nine films with much La or Zr, and only 0.4 to 0.6 of the four highest measured constants, those of Nb₂O₅, SrTa₂O₆, LaLuO₃ and a bismuth borate.", "electronic_dielectric_constant": 3.94, "static_dielectric_constant": 14.5, "mean_born_charges_e": {"Ge": 3.81, "Hf": 4.9, "O": -2.29, "Si": 3.59}}, "run_times": ["r²SCAN+rVV10 relaxation, perturbation theory with a field and Allen–Feldman sums in our DFT code (102 atoms): 743 s on 16 vCPUs (AMD EPYC)."]}